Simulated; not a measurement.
{"formula": "Mg4NiIr", "space_group": "P4/mmm", "property": "Mössbauer parameters", "of": {"nucleus": "193Ir"}, "method": {"name": "r²SCAN", "program": "dft", "known_error": "These runs use the DFT code's usual PAW data, as the ground state did."}, "notes": ["The hyperfine field rests on the calculated magnetic order, leaves out its orbital and dipolar parts, which can be as large, and isn't given as a value. It has hardly been tested at this nucleus, and may be several times off.", "Spin–orbit coupling is left out, which can move the gradients at and beside Ir. In our tests it moved some heavy elements' by next to nothing, and Bi's in Bi₂Se₃ by over half.", "The gradients are those of the magnetic state, whose order, uneven filling of the orbitals or slight distortion can give a site a gradient or an asymmetry that the structure's symmetry forbids."], "caution": "The crystal's structure or ground state is in some doubt; see the notes after the results.", "structure": {"cell": {"a": 3.145, "c": 10.104}, "sites": [["Mg", "2g", 0, 0, 0.3565], ["Mg", "2h", 0.5, 0.5, 0.143], ["Ni", "1a", 0, 0, 0], ["Ir", "1d", 0.5, 0.5, 0.5]], "relaxed_in": "r²SCAN", "starting_structure": "a calculated one from the Alexandria database"}, "values": {"sites": {"Ir": {"isomer_shift_mm_per_s": -0.18, "quadrupole_splitting_mm_per_s": 2.22, "Vzz_1e21_V_per_m2": 14.4, "asymmetry": 0, "Vzz_axis": "along c", "contact_hyperfine_field_T": null}}}, "ground_state": {"method": "r²SCAN", "program": "dft", "energy_above_hull_meV_per_atom": 74, "magnetic_order": "antiferromagnetic", "kind_of_order_is_decided_in_this_method": false}, "notes_on_the_results": {"notes": ["The parameters are for atoms at rest. Velocities are for the γ ray of 73 keV. The splitting has the sign of eQVzz, for the ground level's tabulated quadrupole moment Q of +751 mb (Stone, IAEA, INDC(NDS)-0833, 2021).", "At Ir the calculation gives a contact hyperfine field of zero.", "By Löwdin's projections in the DFT code, Ir's d orbitals hold 8.71 electrons, and dxy + dx²−y² − (dxz + dyz)/2 − dz² is −0.12, with z along the axis of Vzz. These counts move charge from anions to cations, so they compare only between sites with like neighbours, and to about 0.03 electron. A positive imbalance makes Vzz more positive, but uneven p orbitals, which aren't counted, often outweigh it.", "The isomer shift is against Ir metal, from the density at the nucleus by a straight line that is fitted to the measured shifts of 7 sites. So few sites make the known error itself unsure, and five of them are complex ions, which we calculated in salts of our own choice.", "The remaining notes are on the crystal's structure and ground state.", "The magnetic order is undecided, since the lowest states are too close to rank with confidence. DFT often gives a metal weak moments that the real one lacks, so this one's may not be real."]}, "run_times": {"this_property": ["r²SCAN single point with electric field gradients (12 atoms, 900 k-points, spin-polarised): 7.8 min on 4 vCPUs (Intel Xeon).", "r²SCAN single point with electric field gradients on a coarser k-mesh as a check (12 atoms, 484 k-points, spin-polarised): 1.9 min on 4 vCPUs (Intel Xeon).", "r²SCAN single point (12 atoms, 484 k-points, spin-polarised): 14 s on 16 vCPUs (AMD EPYC).", "Together these used 43 vCPU-minutes."]}}